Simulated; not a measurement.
{"formula": "SrPuV2O8", "space_group": "I-4m2", "property": "effective masses", "method": {"name": "r²SCAN without spin–orbit coupling or phonons, as the bare bands' conductivity masses, averaged over each edge's carriers at 300 K", "program": "The DFT code and BoltzTraP2 26.3.1"}, "notes": ["A carrier's mass is the harmonic mean over directions.", "The distance to the next band is the least at one k-point, among the states within 0.1 eV of the edge.", "The masses are averaged over magnetic domains.", "A density-of-states mass is that of one band with both spins which would hold as many carriers.", "The moments are held in their order, which a real crystal may have lost at 300 K. Another order, even of nearly the same energy, can halve or double a heavy mass.", "In reality an actinide's 5f bands are much changed by spin–orbit coupling and by correlation, which are left out, so the figures for any edge that is made of them are only a rough guide.", "Coordinates of k are in the reciprocal axes of the conventional cell.", "The remaining notes are on the crystal's structure and ground state.", "A partly filled 5f shell has several states in r²SCAN, and a calculation can end in one that is up to 0.1 eV per atom above the lowest, with another gap and another ranking of the magnetic orders.", "r²SCAN puts the filled 5f levels of plutonium too high and the empty ones too low, so the real gap may be much wider than r²SCAN's, as it was by 1.5 to 2 eV in our tests of three dioxides.", "r²SCAN can choose the wrong magnetic order, or give one to a crystal that really has none."], "caution": "Some of these results are doubtful; see the notes after them.", "structure": {"cell": {"a": 7.333, "c": 6.376}, "sites": [["Sr", "2a", 0, 0, 0], ["Pu", "2c", 0, 0.5, 0.25], ["V", "2b", 0, 0, 0.5], ["V", "2d", 0, 0.5, 0.75], ["O", "8i", 0.1884, 0, 0.6597], ["O", "8i", 0.3283, 0, 0.0692]], "relaxed_in": "r²SCAN", "starting_structure": "a calculated one from the Alexandria database"}, "values": {"electron_mass_mₑ": 13, "electron_masses_by_direction_mₑ": {"in the ab plane": 11, "along c": 17}, "electron_density_of_states_mass_mₑ": 5.5, "effective_density_of_conduction_states_at_300_K_per_cm3": 3.3e+20, "conduction_bottom_at": "Γ", "distance_to_the_next_conduction_band_of_its_spin_eV": 0.04, "distance_to_the_conduction_bottom_of_the_other_spin_eV": 0.97, "hole_mass_mₑ": 8.8, "hole_masses_by_direction_mₑ": {"in the ab plane": 9.1, "along c": 8.2}, "hole_density_of_states_mass_mₑ": 9.4, "effective_density_of_valence_states_at_300_K_per_cm3": 7.3e+20, "valence_top_at": "near k = (0.56, 0.11, 0)", "distance_to_the_next_valence_band_of_its_spin_eV": 0.02, "distance_to_the_valence_top_of_the_other_spin_eV": 0.49}, "ground_state": {"method": "r²SCAN", "program": "dft", "energy_above_hull_meV_per_atom": 0, "magnetic_order": "ferromagnetic", "kind_of_order_is_decided_in_this_method": false}, "notes_on_the_results": {"notes": ["HSE06 puts the valence top at Γ, so the holes' masses may differ from these.", "The gap of these bands, 1.52 eV, is well under HSE06's, 3.18, so their edges may be other states than the real ones, or have other shapes.", "The remaining notes are on the crystal's structure and ground state.", "The ground state's moments on plutonium are the spins alone, without the orbital moments that spin–orbit coupling brings. The real moments on plutonium, and their order, may be quite different, or they may vanish.", "The magnetic order is undecided, since the lowest states are too close to rank with confidence.", "The gap depends on the order: in r²SCAN and on the same k-points, another state, with opposed spins and no net moment, has a gap that is 0.10 eV wider.", "A distortion to a lower symmetry strains the crystal by up to 0.3% and shifts atoms by up to 0.05 Å, which is averaged out in the structure that is given."], "on_the_method": {"known_error": "We have no test on magnets or on bands as narrow as its electrons' and holes', whose masses depend strongly on the functional, and whose real carriers often hop as small polarons."}}, "run_times": {"this_property": ["r²SCAN single point with band energies, 6 runs (12 atoms, 6×6×6 k-mesh, spin-polarised): from 26 s (bands at 1 k-point) to 1.7 min (bands at 320 k-points) on 16 vCPUs, summing to 5.8 min.", "BoltzTraP2, band interpolation and Boltzmann transport (12 atoms, 9 bands, 355 irreducible k-points): 8 s on 4 vCPUs (AMD EPYC).", "Together these used 94 vCPU-minutes."]}}